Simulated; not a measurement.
{"formula": "Rb3PaSb3Se8", "space_group": "R-3m", "property": "orbital make-up of the electronic states", "method": {"name": "r²SCAN+rVV10, with Löwdin's projections of the states", "program": "our DFT code", "known_error": "In our tests on 61 crystals, our DFT code and VASP agreed within 0.05 eV on a centre and 1 point on a share nine times in ten, but another choice of orbitals often changes a share by 10 to 60% of itself, and typically moves a centre by 0.1 eV, or by 0.3 for an early metal's d and 0.7 for a metal's p."}, "notes": ["Our DFT code projects the states on free atoms' orbitals, made orthogonal by Löwdin's method, and our own script averages over energy, so counts and shares are approximate.", "A shell's centre is the mean energy of the middle 80% of its filled states, over all its element's atoms, and its marks are the means around their 10% and 90% points. Its count includes its share of the bonds, so a formally empty shell has one too.", "Energies are from the valence-band top, and states are counted down to −12 eV, or −17 for Rb 4p, Pa 6d, Sb 5s, Sb 5p and Se 4p. A shell may have gaps between its marks, so its centre is a mean and needn't be a level. Weight in a distant band can pull a mark far out, and the centre too.", "In reality the 5f states of Pa are much changed by spin–orbit coupling and by correlation, which are left out, so their figures are only a rough guide.", "The shares of the highest filled and the lowest empty state are means over any states that are degenerate with them. Those within 0.3 eV can differ, since a flatter band nearby can outweigh that state.", "The rest of the states lies in shells that aren't named, such as most elements' outer s, or in no orbital, as between the atoms. Most metals' empty p shells aren't projected on, so their neighbours' counts and shares take in part of that weight.", "The d shell of Pa is wide enough to take in part of the neighbours' states, so its weight in the filled states can be too high.", "These states are calculated without spin–orbit coupling, which would split Rb 4p, Sb 5p and Se 4p, and could mix or swap the make-up of the band edges.", "The remaining notes are on the crystal's structure and ground state.", "Few compounds of Pa have been made, so a missing competing phase is likelier than usual.", "A partly filled 5f shell has several states in r²SCAN, and a calculation can end in one that is up to 0.1 eV per atom above the lowest, with another gap and another ranking of the magnetic orders.", "r²SCAN puts the filled 5f levels of protactinium too high and the empty ones too low, so the real gap may be much wider than r²SCAN's.", "With spin–orbit coupling a gap in r²SCAN+rVV10 is usually too narrow, so it needn't be nearer the real one than the gap without.", "r²SCAN+rVV10 can choose the wrong magnetic order, or give one to a crystal that really has none."], "caution": "The crystal's structure or ground state is in some doubt; see the notes after the results.", "structure": {"cell": {"a": 8.363, "c": 24.105}, "sites": [["Rb", "9d", 0.5, 0, 0.5], ["Pa", "3a", 0, 0, 0], ["Sb", "9e", 0.5, 0, 0], ["Se", "6c", 0, 0, 0.2668], ["Se", "18h", 0.166, 0.834, 0.0653]], "relaxed_in": "r²SCAN+rVV10", "starting_structure": "a calculated one from the Alexandria database"}, "values": {"filled_shells": {"Rb 4p": {"electrons_per_atom": 6.0, "centre_eV": -12.26, "lower_mark_eV": -12.6, "upper_mark_eV": -12.1}, "Pa 6d": {"electrons_per_atom": 2.4, "centre_eV": null, "lower_mark_eV": null, "upper_mark_eV": -1.9}, "Pa 5f": {"electrons_per_atom": 1.8, "centre_eV": -0.99, "lower_mark_eV": -3.0, "upper_mark_eV": 0.0}, "Sb 5s": {"electrons_per_atom": 2.0, "centre_eV": -9.02, "lower_mark_eV": -13.1, "upper_mark_eV": -1.6}, "Sb 5p": {"electrons_per_atom": 2.3, "centre_eV": null, "lower_mark_eV": null, "upper_mark_eV": -3.7}, "Se 4p": {"electrons_per_atom": 4.7, "centre_eV": -3.23, "lower_mark_eV": -5.5, "upper_mark_eV": -1.9}}, "shares_within_0.3_eV_of_the_valence_band_top_percent": {"Pa 5f": 97, "Sb 5p": 1, "Se 4p": 1, "the rest": 1}, "shares_within_0.3_eV_of_the_conduction_band_bottom_percent": {"Sb 5p": 54, "Se 4p": 19, "Pa 5f": 9, "the rest": 18}, "shares_of_the_highest_filled_state_percent": {"Pa 5f": 99, "Se 4p": 1, "the rest": 1}, "shares_of_the_lowest_empty_state_percent": {"Sb 5p": 59, "Se 4p": 16, "Pa 5f": 3, "the rest": 23}, "other_spins_edge_below_the_valence_band_top_eV": 1.22, "other_spins_edge_above_the_conduction_band_bottom_eV": 0.11, "top_and_bottom_have_opposite_spins": true}, "ground_state": {"method": "r²SCAN+rVV10", "program": "our DFT code", "energy_above_hull_meV_per_atom": 51, "magnetic_order": "ferromagnetic", "kind_of_order_is_decided_in_this_method": false}, "notes_on_the_results": {"notes": ["Part of Pa 6d lies far down, among the s bands, which pull its lower mark down to −13.7 eV, and can pull its centre too, which comes out at −5.04 eV, so neither is given as a value.", "Part of Sb 5p lies far down, among the s bands, which pull its lower mark down to −11.5 eV, and can pull its centre too, which comes out at −5.15 eV, so neither is given as a value.", "The highest energy at which Rb 4p holds most of the states is −11.97 eV, and the next band begins 1.70 eV above that.", "The remaining notes are on the crystal's structure and ground state.", "The ground state's moments on protactinium are the spins alone, without the orbital moments that spin–orbit coupling brings. The real moments on protactinium, and their order, may be quite different, or they may vanish.", "The magnetic order is undecided, since the lowest states are too close to rank with confidence.", "The magnetic order is in doubt, since the runs that ranked the orders may have filled the orbitals differently."]}, "run_times": {"this_property": ["Our DFT code, r²SCAN+rVV10 single point with density of states (15 atoms, 5×5×5 k-mesh, 8×8×8 k-mesh for the density of states, spin-polarised): 1.9 min on 16 vCPUs (Intel Xeon)."]}}